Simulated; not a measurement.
{"film": "amorphous In–Ga oxide (In:Ga = 2:1)", "defect": "one added O", "series": "Added O atoms in amorphous In–Ga oxide (In:Ga = 2:1), from site to site", "method": "Plane-wave PAW DFT in our DFT code, at the one k-point (¼, ¼, ¼) and at the film's own fixed lattice. r²SCAN found the structures, with the middle of a smooth cutoff at 330 eV in the searches and then at 540 eV. HSE06, DD-PBE0 and HISS are single points at those structures, at 510 eV. DD-PBE0 has 1/ε∞ = 0.259 of exact exchange, by the film's calculated ε∞, and HISS is a double range-separated hybrid. An even number of electrons was relaxed without spin, and then tested for a lower magnetic state in r²SCAN, but in the hybrids only at a peroxide's saddles with a narrow gap. \"HSE06, relaxed\" is no single point, but has each structure converged again in HSE06. At each charge DFT relaxed starting structures about the site. Where a first round of those gave a form of the wanted sort, with an even number of electrons, a learned potential proposed more. The lowest form of that sort was taken, which needn't be the lowest in the cell. Where hops were searched, it then settled, step by step, into any lower minimum that it reaches with its charge kept, either over less than 0.2 eV or, if that minimum is no hop away, by a way no higher than its lowest hop. The film wasn't annealed about it. At −2 the added O is an oxide ion like the rest, and is taken to be the one that is left over when all O are matched to the perfect film's sites by the least movement. At 0 two O are bonded, as a peroxide. The first starts lay within about 3.5 Å of the chosen O, and were followed wherever they relaxed to. The charge −1, which has one hole within 4.2 Å of the added O, was searched from their forms. A single hole counts as trapped if two atoms have at least 0.45 of its spin in r²SCAN, by Hirshfeld's moments. r²SCAN tends to spread a hole, and to distort the film too little about it. It may find none where a hybrid would, and the hybrids' single points may bind one too weakly. That, or a missed form, would make the correlation energy U too low. So a hole was also relaxed in HSE06 directly, with the metals pushed back from one O near the defect, and the spin set there. It began from r²SCAN's lowest minimum, or from the form with no hole, and r²SCAN's starts may include its result. In \"HSE06, relaxed\", levels and comparisons between sites take the lower of the two forms, unless that hole went over 4.2 Å away. Where it's over 0.1 eV the lower, those comparisons leave out the other methods' values that involve this charge, as a film's means always do. They leave out those values in every method where HSE06's hole didn't stay at the defect, and r²SCAN's lies over 0.2 eV above one that spread or went elsewhere. A formation energy has the Fermi level at the same method's conduction edge, counts O from ½O₂ at rest, and has Kumagai and Oba's correction for a charge's images. A level (q/q′) is the Fermi level at which those charges' lowest forms tie. Unless they say otherwise, levels are counted from the same method's conduction edge in the perfect cell, with its atoms at rest, so a positive one is in the band. The valence edge is that cell's highest filled level, and a level under it means that the holes would rather be in the band. Two charges' forms may lie at different places, and what is calculated from both then includes the energy of that move. The edges are from a 2×2×2 mesh through Γ. Electrons that spread over more than a quarter of the atoms are the band's, and give no value. Atoms' charges and spins, lengths and harmonic wavenumbers are r²SCAN's, the last with all but the defect's own atoms held. A free energy adds the ideal gases, those atoms' modes and an O₂'s spin states, less the chosen O's three modes for each O of the film that those atoms include or replace, and no other change in the film's vibrations or edges. To see whether the glass itself had relaxed, each of r²SCAN's forms was undone and relaxed, which can miss a gain. A form one hop away wasn't, and may include one. It's the end of a hop that was recorded, and others may end lower. In, Ga and Zn count as bonded to O, F or N within 2.65, 2.35 and 2.5 Å, and to Cl within 0.35 more. Two anions are bonded within 2.1 Å, or 2.3 with Cl. A metal's count of O leaves out an added O₂. Its bond to O is broken or made if it passes that length by 0.15 Å on both sides. Coordinates are in Å from the middle of the defect's anions, or from the O that has most of a lone hole, as are a form's distances to the chosen site and to other forms. The film's change leaves out any atom that is added or taken out, with its bonds.", "film's_making": "The film is modelled by 8 cubic, periodic and stoichiometric cells of 180 atoms, with no surface and no hydrogen of their own. A learned potential cooled each from a melt, at 10 K/ps from 1,900 to 700 K, at no pressure. r²SCAN relaxed the cells to zero pressure, though a cube keeps a shear stress of about 1 GPa, and aged them: it put a vacancy (neutral, and +2) or a proton at each O, or a hydride beside each metal atom, relaxed, undid that and relaxed again, and kept any form that was over 0.04 eV lower with no O–O or metal–metal bond. A wider search can still find lower ones. A sputtered or ALD film isn't made so, and its structure may differ.", "known_errors": "At 30 sites of ten such defects in three compositions, r²SCAN's search was repeated with up to twice the starts and other random shakes. Of their 55 forms, 51 kept their energy within 0.05 eV. The other four differed by 0.3 to 0.5 eV (20 to 35% of r²SCAN's mean gap), two each way, so a search can miss a lower form. In cells four times as large, relaxed again in r²SCAN at the lower cutoff and with no new search, 55 formation energies moved by 0.13 eV, and 39 levels by 0.12 (root mean squares; both about 9% of that gap). Those of charged added O, of two holes and of two trapped electrons moved by up to 0.5. At the same structures, 16 r²SCAN levels differed in VASP by 0.04 eV, and 47 formation energies by 0.08 (root mean squares; 3 and 6% of that gap). From each method's conduction edge, 27 two-electron levels of added O, and of N, F or Cl in an O's place, lay on average 0.60 eV higher in r²SCAN than in the RPA with G₀W₀'s edge, and 0.42 higher in HSE06 (20 and 14% of G₀W₀'s gap). DD-PBE0's and HISS's differed from the RPA's by 2 and 4% of it (root mean squares).", "lab_check": "No energy or level of this defect in an amorphous film was compared with a measurement, so those and their trends with composition are unchecked. We found no sound measured energy of a peroxide of In, Ga or Zn. In crystals, the enthalpies of making Li₂O₂, SrO₂ and BaO₂ from their metals' oxides and O₂ were compared with measured ones, at 298 K and with r²SCAN's harmonic modes. HSE06's were too high by 0.29 eV for each added O (a root mean square; 49% of their size), which misses our bar of 0.2 eV, DD-PBE0's by 49%, HISS's by 41% and r²SCAN's by 27%. HSE06's changes between metals were off by 17% of the measured changes, within our bar of 50%. HSE06's gap of amorphous InGaZnO₄ is 21% under measured ones, and DD-PBE0's and HISS's are 8 to 9% over.", "cell": {"atoms": "In48 Ga24 O108", "side_Å": 13.11, "film's_density_g/cm³": 6.44}, "site": "cell 8, site 99, an O that was chosen at random, apart from its cell's others, though its defect then led to a lower form of the cell", "cell's_gap_eV": {"r²SCAN": 1.23, "HSE06": 2.26, "DD-PBE0": 3.04, "HISS": 3.25, "HSE06, relaxed": 2.34}, "calculated_static_permittivity_in_the_correction": 14.8, "charges": [{"charge": "0", "starting_structures": "54", "it_is": "a peroxide ion", "bonds": ["O–O at 1.470 Å"], "its_anions": [{"atom": "O", "its_metals_(and_how_many_O_each_has)": "In at 2.14 Å (6 O), In at 2.15 Å (6 O)", "Bader_charge_e": -0.73}, {"atom": "O", "its_metals_(and_how_many_O_each_has)": "In at 2.27 Å (6 O), In at 2.28 Å (6 O), In at 2.63 Å (6 O)", "Bader_charge_e": -0.72}], "from_the_chosen_site_Å": 2.93, "film's_change": {"furthest_move": "Ga by 1.07 Å", "move_over_0.5_Å": "1 Ga and 1 O", "bonds_broken": "1 In–O and 2 Ga–O", "bonds_made": "1 Ga–O"}, "atoms_within_3.5_Å_xyz": "O 0.52 0.20 0.48; O -0.52 -0.20 -0.48; In 1.48 1.92 -0.38; In 0.14 -0.66 2.40; O 2.06 0.34 -1.73; In -2.00 1.29 -1.35; In -0.45 -1.65 -2.23; O -1.96 -0.70 2.08; O -0.31 2.66 -1.29; Ga 2.59 -1.17 -0.94; O 0.68 -2.50 1.60; In -2.72 -1.45 0.21; O 1.37 -2.55 -1.32; Ga -2.30 1.29 1.84; O -3.20 0.66 0.28; O -2.16 -0.45 -2.46; O -1.57 -2.79 -0.82; O -0.68 1.34 3.00", "its_own_atoms'_wavenumbers_cm⁻¹": [887, 569, 382, 292, 288, 164], "formation_energy_eV": {"r²SCAN": 0.42, "HSE06": 0.53, "DD-PBE0": 0.51, "HISS": 0.3, "HSE06, relaxed": 0.54}, "to_add_for_a_free_energy_eV": {"against": "0.2 bar of O₂"}}, {"charge": "−1", "starting_structures": "9, of which 7 trapped their charge on other atoms", "its_anions": [{"atom": "O", "its_metals_(and_how_many_O_each_has)": "In at 2.17 Å (6 O), In at 2.19 Å (6 O), In at 2.41 Å (6 O)", "Bader_charge_e": -1.0, "spin": 0.51}], "atoms_with_at_least_0.1_of_the_hole's_spin": [{"atom": "O", "its_metals_(and_how_many_O_each_has)": "In at 2.17 Å (6 O), In at 2.19 Å (6 O), In at 2.41 Å (6 O)", "Bader_charge_e": -1.0, "spin": 0.51, "is_the_defect's_own_atom": true}, {"atom": "O", "its_metals_(and_how_many_O_each_has)": "Ga at 2.01 Å (5 O), In at 2.09 Å (6 O), In at 2.09 Å (5 O)", "Bader_charge_e": -1.11, "spin": 0.33, "from_the_first_Å": 2.24, "is_the_defect's_own_atom": false}, {"atom": "O", "its_metals_(and_how_many_O_each_has)": "Ga at 1.95 Å (5 O), In at 2.09 Å (6 O), In at 2.15 Å (6 O)", "Bader_charge_e": -1.26, "spin": 0.11, "from_the_first_Å": 2.56, "is_the_defect's_own_atom": false}], "from_the_chosen_site_Å": 3.36, "film's_change": {"furthest_move": "Ga by 0.68 Å", "move_over_0.5_Å": "1 Ga and 2 O", "bonds_made": "1 Ga–O"}, "atoms_within_3.5_Å_xyz": "O 0.00 0.00 0.00; In 0.21 -1.38 -1.66; In -1.39 1.48 -0.82; O 1.90 0.25 1.17; In -1.92 -1.23 0.78; O -1.58 -0.25 -2.00; O -0.90 -2.64 -0.29; O -2.58 0.86 0.85; In 2.05 2.04 0.10; O -1.19 -0.41 2.64; O 0.32 2.87 -0.78; O 2.68 0.48 -1.26; In 0.93 -0.35 2.92; Ga 3.03 -0.86 -0.07; O 2.01 -2.33 -0.67; Ga -1.61 1.53 2.38; O 1.37 -2.29 2.21", "formation_energy_eV": {"r²SCAN": 0.46, "HSE06": 0.76, "DD-PBE0": 0.42, "HISS": 0.34, "HSE06, relaxed": 0.73}, "of_which_the_images'_correction_in_r²SCAN_eV": 0.09, "the_hole_as_it_relaxed_in_HSE06_directly,_with_that_method's_lengths_and_spins": {"its_anions": [{"atom": "O", "its_metals_(and_how_many_O_each_has)": "Ga at 2.05 Å (6 O), In at 2.21 Å (7 O), In at 2.26 Å (6 O)", "spin": 0.7}], "atoms_with_at_least_0.1_of_the_hole's_spin": [{"atom": "O", "its_metals_(and_how_many_O_each_has)": "Ga at 2.05 Å (6 O), In at 2.21 Å (7 O), In at 2.26 Å (6 O)", "spin": 0.7, "is_the_defect's_own_atom": true}, {"atom": "O", "its_metals_(and_how_many_O_each_has)": "In at 2.13 Å (6 O), In at 2.16 Å (5 O), In at 2.17 Å (6 O), In at 2.35 Å (7 O)", "spin": 0.17, "from_the_first_Å": 2.36, "is_the_defect's_own_atom": false}], "from_the_chosen_site_Å": 3.98, "from_the_other_charges'_forms_Å": {"0": 1.3, "−2": 0.2}, "film's_change": {"furthest_move": "O by 1.05 Å", "move_over_0.5_Å": "2 O and 1 Ga", "bonds_broken": "1 In–O", "bonds_made": "3 Ga–O"}, "formation_energy_eV": {"HSE06, relaxed": 0.89}}}, {"charge": "−2", "starting_structures": "39", "it_is": "an oxide ion", "its_anions": [{"atom": "O", "its_metals_(and_how_many_O_each_has)": "Ga at 2.00 Å (6 O), In at 2.17 Å (6 O), In at 2.19 Å (6 O), In at 2.45 Å (7 O)", "Bader_charge_e": -1.35}], "from_the_chosen_site_Å": 3.74, "film's_change": {"furthest_move": "O by 1.18 Å", "move_over_0.5_Å": "1 O and 1 Ga", "bonds_made": "3 Ga–O"}, "atoms_within_3.5_Å_xyz": "O 0.00 0.00 0.00; Ga -1.37 0.52 1.36; In -1.31 0.57 -1.63; In 1.86 0.94 -0.69; In 1.04 -1.22 1.85; O -1.13 -1.48 1.79; O -2.63 -0.20 -0.06; O 2.56 -0.71 0.39; O 0.39 2.03 -1.75; O 0.17 0.64 2.67; In -1.87 -2.21 -0.09; O -1.10 2.43 1.17; O -1.09 -1.13 -2.71; O 2.37 -0.76 -2.20; O 2.10 2.56 0.57; In 0.78 2.60 2.20", "its_own_atoms'_wavenumbers_cm⁻¹": [514, 446, 307], "formation_energy_eV": {"r²SCAN": -0.42, "HSE06": -0.49, "DD-PBE0": -1.18, "HISS": -1.46, "HSE06, relaxed": -0.55}, "of_which_the_images'_correction_in_r²SCAN_eV": 0.36, "to_add_for_a_free_energy_eV": {"against": "0.2 bar of O₂", "100 °C": 0.38}}], "between_the_charges'_forms_in_r²SCAN_Å": {"0 and −1": 0.9, "0 and −2": 1.1, "−1 and −2": 1.3}, "levels_from_the_conduction_edge_eV": {"(0/−2)": {"r²SCAN": -0.42, "HSE06": -0.51, "DD-PBE0": -0.84, "HISS": -0.88, "HSE06, relaxed": -0.54}, "(0/−1)": {"r²SCAN": 0.04, "HSE06": 0.23, "DD-PBE0": -0.09, "HISS": 0.03, "HSE06, relaxed": 0.19}, "(−1/−2)": {"r²SCAN": -0.89, "HSE06": -1.25, "DD-PBE0": -1.6, "HISS": -1.8, "HSE06, relaxed": -1.28}}, "those_levels_over_the_valence_edge_eV": {"(0/−2)": {"r²SCAN": 0.81, "HSE06": 1.75, "DD-PBE0": 2.2, "HISS": 2.37, "HSE06, relaxed": 1.8}, "(0/−1)": {"r²SCAN": 1.27, "HSE06": 2.49, "DD-PBE0": 2.95, "HISS": 3.29, "HSE06, relaxed": 2.53}, "(−1/−2)": {"r²SCAN": 0.34, "HSE06": 1.01, "DD-PBE0": 1.45, "HISS": 1.46, "HSE06, relaxed": 1.07}}, "correlation_energy_U,_the_second_electron's_level_less_the_first's_eV": {"r²SCAN": -0.93, "HSE06": -1.48, "DD-PBE0": -1.5, "HISS": -1.83, "HSE06, relaxed": -1.47}, "stablest_of_these_charges_at_the_conduction_edge,_before_any_hop": {"r²SCAN": "−2", "HSE06": "−2", "DD-PBE0": "−2", "HISS": "−2", "HSE06, relaxed": "−2"}, "those_methods_agree_on_it": true, "notes": ["Adding this defect and undoing it lowered the cell by 0.23 eV in r²SCAN, so the search began again from the lower cell, in which the chosen O may have moved, and all values are counted from that.", "At charge 0, the film doesn't go back once the defect is undone, but in r²SCAN stays 0.07 eV over where it began.", "At charge −1, r²SCAN's search also reached a form that is 0.21 eV lower, but isn't counted, as it traps its charge on other atoms."], "note_on_the_runs": "A run of rough relaxations has up to four, with the time of all and the steps of the longest.", "run_times": ["rough r²SCAN relaxations of a search, in our DFT code, 68 runs (180 to 181 atoms): 99 to 1,425 s each on 4 vCPUs (AMD EPYC, Intel Xeon).", "relaxations with a learned potential, and not DFT, 4 runs (181 atoms): 6 to 8 s each on one shared H100.", "r²SCAN relaxation and single point, in our DFT code, 6 runs (180 to 181 atoms): 176 to 961 s each on 8 vCPUs (AMD EPYC, Intel Xeon).", "single points in HSE06, DD-PBE0, HISS, with the search for lower states, in our DFT code, 4 runs (180 to 181 atoms): 39 to 110 s each on one H100.", "HSE06 relaxation and single point, in our DFT code, 5 runs (180 to 181 atoms): 22 to 61 s each on one H100.", "r²SCAN force constants by finite differences, in our DFT code, 3 runs (180 to 181 atoms): 279 to 537 s each on 8 vCPUs (AMD EPYC).", "the molecule O₂ in each method, in our DFT code (2 atoms): 82 s on one H200.", "rough r²SCAN relaxations of a search, in our DFT code (180 atoms): 48 s on 8 vCPUs (AMD EPYC).", "single points in r²SCAN, HSE06, DD-PBE0, HISS, with the search for lower states, in our DFT code (180 atoms): 134 s on one H100.", "single points in HSE06, with the search for lower states, in our DFT code (180 atoms): 40 s on one H100."]}